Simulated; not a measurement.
{"formula": "La2Al3Sn", "space_group": "Pmm2", "property": "plasma frequency and Fermi velocity", "method": {"name": "r²SCAN", "program": "The DFT code and BoltzTraP2 26.3.1", "known_error": "In our tests on 28 metals, its plasma frequencies missed the measured ones by 13% in the median and were mostly too high, most of all in the magnets Fe and FeSn, at 1.7 and 2.6 times the measured."}, "notes": ["BoltzTraP2 interpolated the bands from 234 irreducible k-points. The sums over the Fermi surface are at 300 K, without spin–orbit coupling. The plasma frequency is Drude's, unscreened. All electrons are taken to have one mean free path λ, which isn't calculated. Correlations that make electrons heavier are left out."], "values": {"plasma_frequency_eV": 3.31, "rms_fermi_velocity_1e5_m_per_s": 5.2, "resistivity_times_mean_free_path_1e-16_ohm_m2": 24.5, "lowest_plasma_frequency_eV": 2.88, "highest_plasma_frequency_eV": 3.62, "resistivity_times_mean_free_path_along_best_axis_1e-16_ohm_m2": 20.7, "resistivity_times_mean_free_path_along_worst_axis_1e-16_ohm_m2": 31.7}, "structure": {"cell": {"a": 4.492, "b": 4.499, "c": 7.803}, "sites": [["La", "1a", 0, 0, 0], ["La", "1b", 0, 0.5, 0.4942], ["Al", "1c", 0.5, 0, 0.3263], ["Al", "1c", 0.5, 0, 0.6517], ["Al", "1d", 0.5, 0.5, 0.1744], ["Sn", "1d", 0.5, 0.5, 0.8332]], "relaxed_in": "r²SCAN", "starting_structure": "a calculated one from the Materials Project"}, "ground_state": {"method": "r²SCAN", "program": "dft", "energy_above_hull_meV_per_atom": 0, "magnetic_order": "none"}, "notes_on_the_results": {"notes": ["The plasma frequency is 3.62 eV along b, 3.38 along c and 2.88 along a, with a root mean square of 3.31. On their own k-mesh, these sums have 0.41 states per eV and atom at the Fermi level.", "The resistivity times λ is 20.7 × 10⁻¹⁶ Ω m² along b, 23.5 along c and 31.7 along a, with a harmonic mean of 24.5."]}, "run_times": {"this_property": ["r²SCAN single point with band energies (6 atoms, 280 k-points, bands at 100 k-points): 14 s on 4 vCPUs (AMD EPYC).", "r²SCAN single point with band energies, 2 runs (6 atoms, 280 k-points): 10 s (bands at 320 k-points) and 12 s (bands at 234 k-points) on 16 vCPUs (AMD EPYC).", "BoltzTraP2, band interpolation and Boltzmann transport, 2 runs (6 atoms, 4 bands): 3 s (234 irreducible k-points) and 5 s (100 irreducible k-points) on 4 vCPUs (AMD EPYC).", "Together these used 7.3 vCPU-minutes."]}}